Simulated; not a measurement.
{"formula": "PdCu2Au", "space_group": "Pmmn", "property": "relaxed structure and formation energy", "method": {"name": "r²SCAN", "program": "dft", "known_error": "On alloys and other crystals with few anions or none in our tests, it missed measured formation enthalpies by 0.05 eV per atom and volumes by 1.5% on average. Its competing phases and elements may have used any of our builds. Put on one zero, their energies agreed within 0.13 meV per atom in nine of ten, but about one magnetic run in fifty ended in another state."}, "notes": ["A learned potential took the relaxation's first steps, and DFT finished it. No distortion of lower symmetry was looked for, except any that an order of spins or orbitals brings, so the crystal may be unstable against one.", "The values with spin–orbit coupling rest on a further run, with no atom moved. All the others leave it out.", "The hull is built from a list of measured and predicted phases of these elements, in the same method. Most of those were relaxed by a learned potential and then loosely by DFT, which in a few left the potential's cell as it was.", "In our tests the cohesive energies of 22 transition metals missed by 0.4 eV per atom on average, and a compound carries its elements' errors in proportion.", "The states at the Fermi level are averaged over about 0.1 eV.", "The formation energy is relative to fcc Pd (ferromagnetic in r²SCAN, unlike the real metal; the moments lower that metal by about 10 meV per Pd atom), fcc Cu and fcc Au."], "structure": {"origin_choice": 2, "cell": {"a": 4.383, "b": 5.729, "c": 4.405}, "sites": [["Pd", "2a", 0.25, 0.25, 0.2206], ["Cu", "4e", 0.25, 0, 0.7165], ["Au", "2b", 0.25, 0.75, 0.22]], "relaxed_in": "r²SCAN", "before_relaxation": {"source": "a calculated one from the Open Quantum Materials Database", "space_group": "Pmmn", "origin_choice": 2, "cell": {"a": 4.436, "b": 5.729, "c": 4.494}, "sites": [["Pd", "2a", 0.25, 0.25, 0.2079], ["Cu", "4e", 0.25, 0, 0.7013], ["Au", "2b", 0.25, 0.75, 0.2062]]}}, "values": {"formation_energy_eV_per_atom": -0.127, "energy_above_hull_meV_per_atom": 13, "cohesive_energy_eV_per_atom": 3.95, "band_gap_eV": 0.0, "states_at_fermi_level_per_eV_per_atom": 0.27, "unenhanced_sommerfeld_coefficient_mJ_per_K2_per_mol_of_atoms": 0.64, "density_g_per_cm3": 12.93, "volume_Å3_per_atom": 13.83, "magnetic_order": "none", "formation_energy_with_spin_orbit_eV_per_atom": -0.134, "band_gap_with_spin_orbit_eV": 0.0, "states_at_fermi_level_with_spin_orbit_per_eV_per_atom": 0.28, "dimensions_of_bonding": 3, "is_polar": false, "nearest_neighbours_Å": {"Cu–Au": 2.61, "Pd–Cu": 2.61}, "neighbours": {"Pd": "8 Cu (2 at 2.61, 4 at 2.63 and 2 at 2.64 Å) and 4 Au (2 at 2.86 and 2 at 2.93 Å)", "Cu": "4 Pd (1 at 2.61, 2 at 2.63 and 1 at 2.64 Å), 4 Au (1 at 2.61, 2 at 2.63 and 1 at 2.64 Å) and 4 Cu (2 at 2.86 and 2 at 2.91 Å)", "Au": "8 Cu (2 at 2.61, 4 at 2.63 and 2 at 2.64 Å) and 4 Pd (2 at 2.86 and 2 at 2.93 Å)"}, "lowest_mixture_of_other_formulas": [{"formula": "Pd2Cu3Au", "space_group": "Cmmm", "share_of_atoms": 0.5, "formation_energy_eV_per_atom": -0.133, "structure_is_from": "Alexandria"}, {"formula": "PdCu3Au2", "space_group": "P4/nmm", "share_of_atoms": 0.5, "formation_energy_eV_per_atom": -0.115, "structure_is_from": "our own calculations"}], "energy_above_that_mixture_meV_per_atom": -3}, "notes_on_the_results": {"notes": ["The crystal lies 13 meV per atom above another structure of this formula, one from OQMD in space group I4/mmm. That structure has a formation energy of −0.140 eV per atom and 13.8 Å³ per atom, and is listed with 4 atoms in its primitive cell. On its own mesh of k-points, that structure's gap is zero in r²SCAN.", "No lower state came from starting with parallel spins."]}, "run_times": {"relaxation_and_ground_state": ["The learned potential PET-MAD, first guess at the structure, which DFT may not use (8 atoms): 13 s on 4 vCPUs (Intel Xeon).", "r²SCAN single point, 5 runs (8 atoms): from 10 s (300 k-points, light settings) to 26 s (768 k-points) on 4 vCPUs (Intel Xeon), summing to 90 s.", "r²SCAN relaxation, 2 runs (8 atoms): 19 s (768 k-points, 4 steps) and 32 s (350 k-points, 7 steps) on 16 vCPUs (Intel Xeon).", "r²SCAN single point with band energies (8 atoms, 392 k-points, bands at 354 k-points): 5 s on 16 vCPUs (AMD EPYC).", "r²SCAN single point with density of states (8 atoms, 245 k-points, 1,960-point k-mesh for the density of states): 6 s on 16 vCPUs (AMD EPYC).", "r²SCAN+SOC single point with density of states (8 atoms, 245 k-points, 1,960-point k-mesh for the density of states): 22 s on 16 vCPUs (AMD EPYC).", "Together these used 29 vCPU-minutes."]}}